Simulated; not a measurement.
{"molecule": "Zn(iPr)", "what": "The cross section and rate for the ionisation of isopropylzinc by electrons, with its polarisability, in the gas", "formula": "C3H7Zn", "ligands": {"iPr": "isopropyl"}, "about": "Each species is calculated as one molecule in vacuum, in its lowest form found. Molecules are chosen to fill series, and some have never been made.", "series": ["The ions of M(iPr), in the gas", "The ions of ZnX, in the gas"], "method": {"structure": "The lowest form found of the neutral, a doublet, from starts that the learned potential OrbMol-v2 proposed. It was relaxed in ωB97X-D3(BJ), in PySCF.", "cross_section": "The binary-encounter-Bethe (BEB) model of Kim and Rudd (Phys. Rev. A 50, 3954), a formula with no fitted constant, on the binding and kinetic energies of Hartree–Fock orbitals from PySCF 2.15.1. Those are in def2-TZVP. The level with the largest share (98%) of the orbital that ωB97X-D3(BJ)'s ion lacks is moved to ωB97M-V's vertical ionisation energy, as is any that lies above that, and the others keep Hartree–Fock's energies, which are often too deep. The rates depend strongly on those levels, so they're rougher than the peak. It's the total over all the ions that a collision gives, but leaves out excitation followed by autoionisation. Orbitals of like energies are listed together. Atoms beyond Ne have that basis uncontracted, and SBKJC core potentials, after Huo and Kim (Chem. Phys. Lett. 319, 576). Ionisation from those cores is left out.", "on_G₀W₀'s_levels": "The same sum, on ωB97X-D3(BJ)'s orbitals in that basis, with their binding energies from PySCF's G₀W₀ (density-fitted, by analytic continuation), and with no level moved. Each estimates a band of the photoelectron spectrum, without spin–orbit coupling, though beyond about 20 eV a real band often breaks up into satellites. Levels that DFT puts deeper than 40 eV only keep DFT's energies, and are marked so. A level's make-up is Löwdin's, in the free atoms' orbitals. Each spin has levels of its own, which only roughly stand for the ion's multiplets.", "dipole_and_polarisability": "ωB97M-V without its VV10 term, in PySCF, with all electrons in x2c-TZVPPall and diffuse functions. The polarisability is the electronic part alone, from the dipole in small static fields."}, "checks_against_measurements": ["On 13 measured peak cross sections of main-group molecules (etchants, CO2 and halides of Si, Ga, Ge and Sn), BEB on Hartree–Fock's levels is off by a mean of 1.54 Å² (20.6%), and it misses the limits that were set beforehand (20% in values, 50% in their differences, and 85% of those with the right sign). Its mean signed error is -9.8%, and its largest is 3.71 Å². Its differences between related molecules are 38% off, and 10 of the 11 that are clearly not zero have the right sign. On those 13, BEB on G₀W₀'s levels is off by 22.7%, and misses the limits too. On 7 more (alcohols, oxides of nitrogen and C2H2), which are too few to judge, the two are off by 12.5% and 20.6%, or 16.1% and 19.5% with a rough value for SiMe4.", "The rates, and the cross sections away from the peak, aren't checked.", "On 240 measured photoelectron bands up to 20 eV, of 50 small closed-shell molecules with no metal (matched in order), G₀W₀ is off by a mean of 0.24 eV (1.6%) and at most 1.0 eV, which passes the limit of 3% that was set beforehand. On 58 measured first bands of closed shells, many with heavy atoms, G₀W₀ is off by a mean of 0.15 eV (1.3%) and at most 0.5 eV, which passes the limit of 3% that was set beforehand. Radicals' aren't checked.", "On 16 measured polarisabilities (of hydrides, halides, three metallocenes and OsO4), ωB97M-V is off by a mean of 0.31 Å³ (3.6%), which passes the limit of 6% that was set beforehand, as do its trends. It had no case like this one, so this counts as unchecked."], "vertical_ionisation_energy_eV": {"ωB97M-V": 6.86, "PBE0-D3(BJ)": 6.86, "r²SCAN-D4": 6.97, "B2GP-PLYP-D3(BJ)": 6.82, "CCSD(T)": 6.86}, "Hartree–Fock_orbitals_[binding_eV,kinetic_eV,electrons]": [[7.2, 19.4, 1, "moved to the ionisation energy"], [8.8, 23.9, 1], [10.6, 29.8, 1], [12.9, 30.9, 2], [13.0, 34.6, 2], [14.4, 27.2, 2], [14.9, 28.8, 2], [15.8, 24.9, 1], [16.3, 26.9, 2], [16.5, 27.9, 1], [20.2, 154.0, 1], [20.5, 193.2, 1], [21.0, 300.3, 8], [21.3, 179.8, 1], [21.8, 134.1, 1], [25.2, 35.3, 2], [28.3, 35.2, 2], [105.6, 151.1, 6], [157.9, 79.2, 2], [305.1, 435.9, 6]], "BEB_cross_section_Å²": {"8 eV": 0.255, "10 eV": 0.819, "12 eV": 1.46, "15 eV": 2.61, "20 eV": 5.03, "30 eV": 8.43, "50 eV": 11.1, "70 eV": 11.6, "100 eV": 11.2, "200 eV": 9.05, "500 eV": 5.54, "1000 eV": 3.47}, "its_peak": {"eV": 71, "Å²": 11.6}, "BEB_rate_coefficient_for_Maxwellian_electrons_m³_per_s": {"kT = 2 eV": {"value": 9.2e-16, "with_the_methods'_highest_and_lowest_ionisation_energies": [8.7e-16, 9.4e-16]}, "kT = 3 eV": {"value": 4.6e-15, "with_the_methods'_highest_and_lowest_ionisation_energies": [4.5e-15, 4.7e-15]}, "kT = 5 eV": {"value": 2.1e-14, "with_the_methods'_highest_and_lowest_ionisation_energies": [2.1e-14, 2.2e-14]}, "kT = 10 eV": {"value": 9.1e-14, "with_the_methods'_highest_and_lowest_ionisation_energies": [9e-14, 9.2e-14]}}, "on_G₀W₀'s_levels": {"G₀W₀_levels_[binding_eV,kinetic_eV,electrons,make-up]": [[6.9, 26.3, 1, "48% Zn 4s, 31% C 2p"], [9.1, 25.6, 1, "45% Zn 4s, 40% C 2p"], [10.1, 29.7, 1, "41% Zn 4s, 40% C 2p"], [12.2, 34.7, 4, "66% C 2p, 31% H 1s"], [13.7, 29.0, 2, "59% C 2p, 38% H 1s"], [14.0, 35.0, 2, "67% C 2p, 28% H 1s"], [14.8, 45.9, 1, "60% C 2p, 27% H 1s"], [15.1, 56.8, 2, "60% C 2p, 24% H 1s"], [15.3, 66.3, 1, "58% C 2p, 23% H 1s"], [16.3, 240.4, 1, "79% Zn 3d"], [16.3, 287.7, 7, "94% Zn 3d"], [16.5, 302.5, 2, "100% Zn 3d"], [19.0, 41.2, 2, "32% C 2s, 31% H 1s"], [22.3, 36.0, 2, "49% C 2s, 34% H 1s"], [24.6, 35.7, 2, "64% C 2s, 24% H 1s"], [89.8, 150.5, 6, "100% Zn 3p", "DFT's"], [137.1, 78.8, 2, "100% Zn 3s", "DFT's"], [279.3, 435.5, 6, "99% C 1s", "DFT's"]], "BEB_cross_section_Å²": {"8 eV": 0.196, "10 eV": 0.636, "12 eV": 1.25, "15 eV": 2.61, "20 eV": 5.27, "30 eV": 9.0, "50 eV": 11.9, "70 eV": 12.5, "100 eV": 12.2, "200 eV": 10.0, "500 eV": 6.2, "1000 eV": 3.9}, "its_peak": {"eV": 74, "Å²": 12.6}, "BEB_rate_coefficient_for_Maxwellian_electrons_m³_per_s": {"kT = 2 eV": 8e-16, "kT = 3 eV": 4.3e-15, "kT = 5 eV": 2.2e-14, "kT = 10 eV": 9.6e-14}, "agreement": "Its first level, at 6.92 eV, is 1% above ωB97M-V's vertical ionisation energy. Its peak is 8% above that on Hartree–Fock's levels, and its rate at kT = 3 eV is 6% below theirs."}, "in_ωB97M-V": {"dipole_moment_D": 0.63, "mean_polarisability_Å³": 12.6}, "atoms_in_ωB97X-D3(BJ)_Å": "Zn 0.000 0.000 0.000; C -0.610 2.321 -1.758; C -0.149 0.874 -1.884; C 1.175 0.746 -2.629; H 0.114 2.927 -1.205; H -0.724 2.781 -2.749; H -1.573 2.405 -1.245; H -0.919 0.274 -2.380; H 1.489 -0.295 -2.740; H 1.097 1.176 -3.637; H 1.979 1.283 -2.115", "run_times": ["ωB97X-D3(BJ) relaxations of a neutral species, with its vibrations, and its single points in four functionals and with spin–orbit coupling, and its ions at that structure, its Hartree–Fock orbitals and its dipole in small fields, in PySCF (11 atoms): 1,351 s on 4 vCPUs (AMD EPYC).", "ωB97X-D3(BJ) single points of a neutral and its cation, with the neutral's Hartree–Fock orbitals and G0W0 levels, in PySCF (11 atoms): 53 s on 4 vCPUs (AMD EPYC)."]}